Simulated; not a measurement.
{"formula": "BaRh2As2", "space_group": "I4/mmm", "property": "phonon-limited electrical resistivity", "method": {"name": "Harmonic phonons and their coupling to the electrons by linear response in r²SCAN, without spin–orbit coupling, and then the Boltzmann equation, whose result our own script scales to the converged plasma energy", "program": "dft", "known_error": "In our tests it gave 0.35 to 1.6 times the measured resistivities of 37 compounds, and typically 0.85 times."}, "notes": ["The mesh of phonons stands for a supercell 11 Å wide. The electrons' smearing of 0.4 eV, with which the phonons were calculated, can hide a weak charge-density wave. For the sums over the Fermi surface, the phonons and their coupling were interpolated onto a much denser mesh.", "The resistivity that is given without an axis is the inverse of the conductivity's mean over directions, the mean free path is a mean too, and the plasma energy a root mean square.", "Spin fluctuations are left out, and if they are strong here they would add to the resistivity.", "In our tests on 20 superconductors, λ in r²SCAN was typically 1.5 times the value inferred from experiment."], "caution": "Some of these results are doubtful; see the notes after them.", "values": {"resistivity_300K_microohm_cm": 39, "resistivity_by_axis_300K_microohm_cm": {"a": 37, "c": 44}, "resistivity_rise_300K_percent_per_K": 0.35, "resistivity_77K_microohm_cm": 7.1, "resistivity_of_8nm_wire_along_best_of_three_axes_300K_microohm_cm": 49, "current_weighted_mean_free_path_300K_nm": 4.1, "drude_lifetime_300K_fs": 7.5, "electronic_thermal_conductivity_by_wiedemann_franz_300K_W_per_m_K": 19, "plasma_energy_eV": 4.1, "plasma_energy_by_axis_eV": {"a": 4.2, "c": 3.9}, "root_mean_square_fermi_speed_1e6_m_per_s": 0.47, "states_of_both_spins_at_fermi_level_per_eV_per_atom": 0.63, "electron_phonon_coupling_lambda": 0.52, "transport_electron_phonon_coupling": 0.57, "phonon_energy_below_which_half_of_the_transport_coupling_lies_meV": 13, "phonon_energy_below_which_half_of_the_resistivity_at_77K_lies_meV": 10}, "structure": {"cell": {"a": 4.052, "c": 13.034}, "sites": [["Ba", "2a", 0, 0, 0], ["Rh", "4d", 0, 0.5, 0.25], ["As", "4e", 0, 0, 0.355]], "relaxed_in": "r²SCAN", "starting_structure": "a calculated one from the Materials Project"}, "ground_state": {"method": "r²SCAN", "program": "dft", "energy_above_hull_meV_per_atom": 0, "magnetic_order": "none"}, "notes_on_the_results": {"notes": ["In μΩ cm, the resistivity is 1207 times the transport coupling, λ_tr, over the square of the plasma energy in eV, times 0.97 for how fully 300 K excites the phonons, and times 0.98 for the rest: the current favours the states that scatter least, and the bands change within kT of the Fermi level. The rise with temperature and the value at 77 K are by Ziman's formula, which at 77 K lay 10 to 80% above the full Boltzmann equation in our tests.", "The wire is a square one along a, the best of three directions at right angles, whose walls scatter every electron diffusely. Wires in other directions may differ: in our two tests on cubic metals, they gave up to 7% more in NiAl, and about twice as much in ReO₃.", "The mean free path isn't scaled to the converged plasma energy, and its convergence with the mesh for the Fermi surface wasn't checked. With an eighth of the points on the mesh for the Fermi surface, the resistivity comes out within 1%, and the wire's differs by under 1%. The full mesh's density of states is within 3% of the converged one. The phonons' own mesh wasn't refined. At q = (0.5, 0, 0.5) in the reciprocal axes of the cell that is given, where a distortion would double the primitive cell, the phonons are merely interpolated, so an instability there could be missed."]}, "run_times": {"this_property": ["r²SCAN single point, 2 runs (5 atoms): 4 s (100 k-points) and 8 s (800 k-points) on 4 vCPUs (AMD EPYC).", "r²SCAN relaxation (5 atoms, 400 k-points, 3 steps): 7 s on 4 vCPUs (AMD EPYC).", "r²SCAN DFPT electron–phonon coupling with its ground state, Boltzmann resistivity and Eliashberg equations (5 atoms, 432 k-points, 16-point q-mesh, 8,192-point fine k- and q-mesh): 39 min on 60 vCPUs (Intel Xeon).", "Together these used 39 vCPU-hours."]}}